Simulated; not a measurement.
{"title": "On HfF₄(-111), one Hf atom takes 3 NMe₂ in exchange for the surface's halide", "sort": "ligand exchange", "process": "A model of a step in thermal atomic layer etching. Materials and reagents are varied systematically, so this pair needn't be a known or workable etch.", "surface": "HfF₄(-111). The reacting atom is one of the top Hf atoms, chosen for its low coordination. It starts with 6 F as neighbours, of which 2 F are terminal.", "notation": "Each energy is that of its equation's right side less the left, so it's negative where energy is released. What isn't in square brackets is a gas. NMe₂ is dimethylamide.", "series": [{"series": "On fluorides and fluorinated surfaces, a metal atom takes 3 NMe₂ in exchange for the surface's halide", "what_changes": "the surface", "here": "HfF₄(-111)"}, {"series": "On surfaces of HfF₄, a metal atom takes 3 NMe₂ in exchange for the surface's halide", "what_changes": "the face or the site", "here": "HfF₄(-111)"}, {"series": "On HfF₄(-111), one Hf atom takes 3 of an anionic ligand in exchange for the surface's halide", "what_changes": "the ligand", "here": "NMe₂"}, {"series": "On HfF₄(-111), one Hf atom takes one NMe₂ after another", "what_changes": "their number", "here": 3}], "method": {"slab": "The slab was cut from the crystal, at r²SCAN+rVV10's lattice, as a stoichiometric and nonpolar one whose ending the learned potential PET-MAD chose. Both its sides were relaxed in r²SCAN+rVV10 before its lowest atoms were held. For this record DFT relaxed all but the 69 held atoms of the slab's 195 (Hf₃₉F₁₅₆), in a periodic cell of 12.51 by 15.25 Å at 111° (1.78 nm²) that is 35 Å high.", "dft": "Plane-wave PAW DFT in our DFT code, with a cutoff of 570 eV (around which the plane waves fade out), the Γ point alone, Gaussian smearing of 0.02 eV and a dipole correction. Each gas is one molecule in a box, at the same cutoff. Structures were converged on r²SCAN+rVV10's own forces, to 0.03 eV/Å unless a doubt says otherwise, by our optimiser, in which a learned potential only chooses the next point. Each energy is then a single point with a search for lower electronic states, magnetic ones included. The values in HSE06-D3(BJ), rev-vdW-DF2, RPBE and ωB97M-V are such single points on r²SCAN+rVV10's structures, and not those methods' own minima or saddles. RPBE has no dispersion term, so can put a state that dispersion binds, as it does a large adsorbed molecule, far too high.", "search": "Each changed surface was searched with the potential PET-MAD-S 1.6, learned from r²SCAN without spin, with D3(BJ) added, in 432 to 480 relaxations from random starts, short hot dynamics, ligands placed anew and hops of anions. Only forms in which every ligand is whole and bonded to the reacting atom, and no other metal atom has moved by over 1.6 Å, were counted. Those counts include a deeper search, from new starts and with more moves of anions, for the surface with 2 NMe₂ on its Hf atom and 2 F fewer, the surface with 3 NMe₂ on its Hf atom and 3 F fewer and the surface without its Hf atom and 4 F. The vacancy was also searched without the limit on moves, which gained 0.1 eV at most. Molecules' shapes and spins were searched with the learned potential OrbMol-v2. DFT relaxed the lowest one or few of each, and its own lowest is given. A lower form may exist.", "crystal": "The bulk crystal is HfF₄ in the space group C2/c, relaxed in r²SCAN+rVV10, with a 3×3×4 mesh of k-points."}, "known_errors": ["This sort missed our check against the temperatures at which chlorosilanes and TiCl₄ begin to etch fluoride powders, which tests only an order. Over 17 cases, the energy of an atom's whole removal from one flat face in r²SCAN+rVV10 put 28 of 38 like pairs (74%) in the measured order, where the mark was 75% and chance gives 50%. Those cases rest on seven slabs, and no other ligand or sort of surface was tested.", "A search with twice the effort and another seed led DFT to a form of one of the changed surfaces over 0.1 eV lower in 11 of 46 repeated cases (by up to 1.33 eV). Those repeats were made without any deeper search. On halides, slabs with 1.5 to 2.1 times the atoms changed 12 cases' energies by 0.076 eV on average (2.1% of their mean size), and by at most 0.22. VASP, on the same structures and where it found the same total moments, changed 26 cases' energies by 0.035 eV on average (1.3% of their mean size), and by at most 0.18. A finer k-mesh changed 24 cases' energies by 0.007 eV on average (0.2% of their mean size), and by at most 0.08.", "With two or more ligands on the atom, one search alone can miss a far lower form. ", "Molecules and crystals passed our check of the changes between like cases, against measured or tabulated enthalpies, which include the vibrations that these energies lack. r²SCAN+rVV10's mean errors, with their shares of the enthalpies' mean size, were 0.17 eV (5%) for 19 sublimations of halides, 0.10 eV (9%) for 13 gaseous dimers and adducts, 0.31 eV (33%) for 9 gas reactions that each exchange two to four F for Cl (half of it from InF₃ alone) and 0.33 eV (35%) for 4 reactions that form gaseous acetylacetonates. In the first two groups its values mostly lie above the enthalpies. On r²SCAN+rVV10's structures the four shares were 4, 8, 50 and 52% in HSE06-D3(BJ); 11, 10, 39 and 46% in rev-vdW-DF2; 43, 42, 41 and 53% in RPBE; 4, 5, 35 and 24% in ωB97M-V.", "Energies are electronic ones, extrapolated to no smearing, with no zero-point, thermal or entropy terms and no spin–orbit coupling. They hold for this slab and coverage, and the slab's size wasn't varied for this case.", "These are differences between minima. No barrier was calculated, nor any decomposition of the ligands, and each gas is the one written molecule, though some would condense or form larger ones."], "values": [{"quantity": "energy to take up the last ligand from its acid", "definition": "[the surface with 2 NMe₂ on its Hf atom and 2 F fewer] + HNMe₂ → [the surface with 3 NMe₂ on its Hf atom and 3 F fewer] + HF", "eV": {"r²SCAN+rVV10": 1.12, "HSE06-D3(BJ)": 1.13, "rev-vdW-DF2": 1.15, "RPBE": 2.08, "ωB97M-V": 1.08}, "agreement": "The 4 methods with dispersion agree on the sign, and span 0.07 eV, or 6% of r²SCAN+rVV10's value. RPBE, without dispersion, has the same sign as r²SCAN+rVV10."}, {"quantity": "energy for the atom to leave with its ligands", "definition": "[the surface with 3 NMe₂ on its Hf atom and 3 F fewer] → [the surface without its Hf atom and 4 F] + HfF(NMe₂)₃", "eV": {"r²SCAN+rVV10": 3.61, "HSE06-D3(BJ)": 3.4, "rev-vdW-DF2": 2.86, "RPBE": 0.32, "ωB97M-V": 3.65}, "agreement": "The 4 methods with dispersion agree on the sign, and span 0.79 eV, or 22% of r²SCAN+rVV10's value. RPBE, without dispersion, has the same sign as r²SCAN+rVV10."}, {"quantity": "energy for the atom to leave as its plain halide", "definition": "[the starting surface] → [the surface without its Hf atom and 4 F] + HfF₄", "eV": {"r²SCAN+rVV10": 2.96, "HSE06-D3(BJ)": 2.79, "rev-vdW-DF2": 2.35, "RPBE": 1.16, "ωB97M-V": 2.95}, "agreement": "The 4 methods with dispersion agree on the sign, and span 0.61 eV, or 21% of r²SCAN+rVV10's value. RPBE, without dispersion, has the same sign as r²SCAN+rVV10."}, {"quantity": "energy of the whole removal from this site", "definition": "[the starting surface] + 3 HNMe₂ → [the surface without its Hf atom and 4 F] + HfF(NMe₂)₃ + 3 HF", "eV": {"r²SCAN+rVV10": 6.41, "HSE06-D3(BJ)": 6.06, "rev-vdW-DF2": 5.65, "RPBE": 4.92, "ωB97M-V": 6.38}, "agreement": "The 4 methods with dispersion agree on the sign, and span 0.76 eV, or 12% of r²SCAN+rVV10's value. RPBE, without dispersion, has the same sign as r²SCAN+rVV10."}, {"quantity": "energy of the whole removal from the bulk crystal", "definition": "[one Hf atom's share of the bulk crystal] + 3 HNMe₂ → HfF(NMe₂)₃ + 3 HF", "eV": {"r²SCAN+rVV10": 6.17, "HSE06-D3(BJ)": 5.65, "rev-vdW-DF2": 5.28, "RPBE": 4.24, "ωB97M-V": 6.2}, "agreement": "The 4 methods with dispersion agree on the sign, and span 0.92 eV, or 15% of r²SCAN+rVV10's value. RPBE, without dispersion, has the same sign as r²SCAN+rVV10."}, {"quantity": "energy to take up the last ligand from another reagent", "definition": "[the surface with 2 NMe₂ on its Hf atom and 2 F fewer] + Ga(NMe₂)₃ → [the surface with 3 NMe₂ on its Hf atom and 3 F fewer] + GaF(NMe₂)₂", "eV": {"r²SCAN+rVV10": 0.38, "HSE06-D3(BJ)": 0.45, "rev-vdW-DF2": 0.46, "RPBE": 1.17, "ωB97M-V": 0.38}, "agreement": "The 4 methods with dispersion agree on the sign, and span 0.08 eV, or 21% of r²SCAN+rVV10's value. RPBE, without dispersion, has the same sign as r²SCAN+rVV10."}, {"quantity": "energy of the whole removal from this site by that reagent", "definition": "[the starting surface] + 3 Ga(NMe₂)₃ → [the surface without its Hf atom and 4 F] + HfF(NMe₂)₃ + 3 GaF(NMe₂)₂", "eV": {"r²SCAN+rVV10": 4.2, "HSE06-D3(BJ)": 4.02, "rev-vdW-DF2": 3.57, "RPBE": 2.19, "ωB97M-V": 4.29}, "agreement": "The 4 methods with dispersion agree on the sign, and span 0.72 eV, or 17% of r²SCAN+rVV10's value. RPBE, without dispersion, has the same sign as r²SCAN+rVV10."}], "notes": ["In the search for the surface with 2 NMe₂ on its Hf atom and 2 F fewer, the learned potential met a form 0.39 eV below its own lowest, in which a ligand broke up or bonded to another atom than a metal's, and which DFT didn't calculate. That form was passed over, so the state may be metastable.", "In the search for the surface with 3 NMe₂ on its Hf atom and 3 F fewer, the learned potential met a form 0.63 eV below its own lowest, in which a ligand broke up or bonded to another atom than a metal's, and which DFT didn't calculate. That form was passed over, so the state may be metastable."], "states": {"about": "All of these are r²SCAN+rVV10's, unless a key names another method. An atom's number is its place in the cell, and a bonded neighbour is any atom within about 1.3 times the sum of the covalent radii. A slab's gap and edges are those of the whole thin slab at its k-points, surface states and underside included, so they aren't the material's own. Where a molecule has no bound empty level, its LUMO is a state of its box. The dipole is the whole cell's, and is positive where its positive end is on top. Numbers differ from state to state. Positions are those of the reacting atom, its ligands and their bonded neighbours, or of the atoms around a vacancy, with the vacuum along +z.", "each": [{"state": "the starting surface", "formula": "Hf₃₉F₁₅₆", "bonded_neighbours_Å": {"Hf13": "F174 1.88, F175 1.88, F153 2.07, F76 2.08, F77 2.09, F82 2.13"}, "bonds_that_tie_it_to_the_surface_Å": {"Hf13": [2.07, 2.08, 2.09, 2.13]}, "bader_charges_e": {"Hf13": 2.89}, "gap_eV": {"r²SCAN+rVV10": 6.02, "HSE06-D3(BJ)": 7.61}, "band_edges_from_the_vacuum_eV": {"r²SCAN+rVV10": {"highest_filled": -10.51, "lowest_empty": -4.49}, "HSE06-D3(BJ)": {"highest_filled": -11.7, "lowest_empty": -4.09}}, "dipole_e_Å": -0.11, "positions_Å": "Hf13 6.33 10.29 19.48; F76 5.63 12.05 18.63; F77 7.32 10.35 17.64; F82 4.81 9.64 18.13; F153 6.89 8.31 19.21; F174 7.81 11.00 20.38; F175 5.08 10.06 20.86"}, {"state": "the surface with 2 NMe₂ on its Hf atom and 2 F fewer", "formula": "Hf₃₉C₄H₁₂N₂F₁₅₄", "other_starts_relaxed_by_dft_lie_higher_by_eV": [0.0, 0.0, 1.24], "bonded_neighbours_Å": {"Hf13": "N194 1.99, N203 2.00, F153 2.12, F76 2.13, F77 2.14, F82 2.19"}, "bonds_that_tie_it_to_the_surface_Å": {"Hf13": [2.12, 2.13, 2.14, 2.19]}, "ligands'_bonds_to_metal_atoms_Å": ["NMe₂: N194–Hf13 1.99", "NMe₂: N203–Hf13 2.00"], "rise_from_its_starting_place_Å": 0.05, "bader_charges_e": {"Hf13": 2.64, "N194": -1.27, "N203": -1.27, "sum over the ligands": -0.97}, "gap_eV": {"r²SCAN+rVV10": 2.03, "HSE06-D3(BJ)": 3.05}, "dipole_e_Å": 0.58}, {"state": "the surface with 3 NMe₂ on its Hf atom and 3 F fewer", "formula": "Hf₃₉C₆H₁₈N₃F₁₅₃", "other_starts_relaxed_by_dft_lie_higher_by_eV": [1.41, 1.42, 1.43], "bonded_neighbours_Å": {"Hf13": "N202 2.01, N193 2.01, N211 2.29, F76 2.18, F172 2.18, F81 2.21"}, "bonds_that_tie_it_to_the_surface_Å": {"Hf13": [2.18, 2.18, 2.21]}, "ligands'_bonds_to_metal_atoms_Å": ["NMe₂: N193–Hf13 2.01", "NMe₂: N202–Hf13 2.01", "NMe₂: N211–Hf13 2.29, N211–Hf36 2.26"], "rise_from_its_starting_place_Å": 0.1, "bader_charges_e": {"Hf13": 2.59, "N193": -1.26, "N202": -1.25, "N211": -1.27, "sum over the ligands": -1.53}, "gap_eV": {"r²SCAN+rVV10": 2.25, "HSE06-D3(BJ)": 3.28}, "band_edges_from_the_vacuum_eV": {"r²SCAN+rVV10": {"highest_filled": -5.81, "lowest_empty": -3.55}, "HSE06-D3(BJ)": {"highest_filled": -6.43, "lowest_empty": -3.14}}, "dipole_e_Å": 0.82, "positions_Å": "Hf13 6.39 10.25 19.57; Hf36 7.24 6.53 18.08; F76 5.63 11.98 18.49; F81 4.81 9.58 18.19; F172 7.26 10.14 17.58; N193 8.05 11.14 20.29; C194 8.66 12.19 19.49; C195 8.84 10.93 21.49; H196 8.02 12.47 18.65; H197 9.63 11.85 19.10; H198 8.82 13.09 20.09; H199 8.99 11.88 22.02; H200 9.83 10.53 21.23; H201 8.36 10.24 22.18; N202 5.15 10.50 21.14; C203 5.44 11.24 22.36; C204 3.74 10.15 21.10; H205 5.24 10.62 23.25; H206 4.79 12.13 22.44; H207 6.47 11.58 22.39; H208 3.46 9.51 21.95; H209 3.48 9.62 20.19; H210 3.11 11.05 21.16; N211 6.69 7.99 19.72; C212 5.47 7.39 20.32; C213 7.75 7.93 20.76; H214 5.24 7.87 21.27; H215 5.61 6.32 20.51; H216 4.60 7.50 19.67; H217 7.94 6.90 21.08; H218 7.43 8.48 21.65; H219 8.68 8.36 20.39"}, {"state": "HNMe₂", "formula": "C₂H₇N", "bonded_neighbours_Å": {"H1": "N2 1.01"}, "bader_charges_e": {"H1": 0.34, "N2": -1.03}}, {"state": "HF", "formula": "HF", "bonded_neighbours_Å": {"H1": "F2 0.92"}, "bader_charges_e": {"H1": 0.72, "F2": -0.72}}, {"state": "the surface without its Hf atom and 4 F", "formula": "Hf₃₈F₁₅₂", "other_starts_relaxed_by_dft_lie_higher_by_eV": [0.0, 0.03, 0.03, 0.12], "bonded_neighbours_Å": {"F170": "Hf32 2.03, Hf9 2.42", "F75": "Hf35 2.17, Hf11 2.18", "Hf9": "8 F at 1.87 to 2.57", "Hf35": "F174 1.87, F149 2.04, F161 2.04, F155 2.13, F139 2.15, F75 2.17, F152 2.21", "Hf32": "F170 2.03, F152 2.04, F79 2.04, F80 2.07, F73 2.10, F154 2.11, F142 2.14", "F149": "Hf35 2.04, Hf20 2.21", "Hf20": "8 F at 1.90 to 2.27"}, "gap_eV": {"r²SCAN+rVV10": 6.05, "HSE06-D3(BJ)": 7.62}, "dipole_e_Å": 0.03, "positions_Å": "Hf9 4.80 12.93 17.19; Hf20 10.87 8.55 17.15; Hf32 4.08 8.89 16.50; Hf35 7.25 6.85 17.81; F75 7.18 8.93 17.17; F149 9.14 7.55 18.10; F170 4.79 10.53 17.47"}, {"state": "HfF(NMe₂)₃", "formula": "HfC₆H₁₈N₃F", "bonded_neighbours_Å": {"Hf1": "F2 1.93, N3 2.02, N21 2.02, N12 2.02"}, "bader_charges_e": {"Hf1": 2.47, "F2": -0.75, "N3": -1.27, "N12": -1.27, "N21": -1.27}, "homo_lumo_gap_eV": {"r²SCAN+rVV10": 4.82, "HSE06-D3(BJ)": 5.19}, "positions_Å": "Hf1 9.90 9.03 9.79; F2 10.90 7.63 8.92; N3 8.02 8.43 10.21; C4 7.94 7.15 10.89; C5 6.72 8.98 9.92; H6 7.41 6.40 10.29; H7 7.43 7.22 11.86; H8 8.95 6.75 11.08; H9 6.13 9.15 10.84; H10 6.13 8.31 9.28; H11 6.82 9.94 9.41; N12 10.77 9.58 11.52; C13 12.20 9.84 11.42; C14 10.29 9.68 12.88; H15 12.54 9.74 10.38; H16 12.79 9.15 12.03; H17 12.44 10.87 11.74; H18 9.22 9.46 12.92; H19 10.81 8.98 13.55; H20 10.44 10.69 13.29; N21 9.77 10.67 8.62; C22 10.09 12.06 8.83; C23 9.35 10.40 7.26; H24 9.22 12.71 8.65; H25 10.90 12.40 8.16; H26 10.42 12.22 9.86; H27 10.12 10.66 6.53; H28 8.43 10.95 7.00; H29 9.13 9.33 7.12"}, {"state": "HfF₄", "formula": "HfF₄", "bonded_neighbours_Å": {"Hf1": "F5 1.89, F2 1.89, F4 1.89, F3 1.89"}, "bader_charges_e": {"Hf1": 2.78, "F5": -0.69}}, {"state": "Ga(NMe₂)₃", "formula": "GaC₆H₁₈N₃", "bonded_neighbours_Å": {"Ga1": "N11 1.81, N20 1.81, N2 1.81"}, "bader_charges_e": {"Ga1": 1.65, "N20": -1.27}}, {"state": "GaF(NMe₂)₂", "formula": "GaC₄H₁₂N₂F", "bonded_neighbours_Å": {"Ga1": "F2 1.76, N3 1.79, N12 1.79"}, "bader_charges_e": {"Ga1": 1.75, "F2": -0.75, "N12": -1.28}}]}, "run_times": ["r²SCAN+rVV10 relaxation in our DFT code, with the learned potential PET-MAD choosing the steps, 19 runs (190 to 219 atoms): 114 to 1,216 s each on 16 vCPUs (AMD EPYC, Intel Xeon).", "r²SCAN+rVV10 single point in our DFT code, with a search for lower electronic states, 19 runs (190 to 219 atoms): 252 to 1,239 s each on 16 vCPUs (AMD EPYC, Intel Xeon, Intel Xeon 6975P-C).", "search for low forms with the learned potential PET-MAD and D3(BJ), 10 runs (190 to 219 atoms): 2,804 to 8,924 s each on 16 vCPUs (AMD EPYC, Intel Xeon).", "rev-vdW-DF2 single point in our DFT code, with a search for lower electronic states, 5 runs (190 to 219 atoms): 109 to 421 s each on 16 vCPUs (AMD EPYC, Intel Xeon).", "RPBE single point in our DFT code, with a search for lower electronic states, 5 runs (190 to 219 atoms): 140 to 274 s each on 16 vCPUs (AMD EPYC, Intel Xeon).", "HSE06-D3(BJ) single point in our DFT code, with a search for lower electronic states (195 atoms): 31 s on one H200.", "ωB97M-V single point in our DFT code, with a search for lower electronic states (195 atoms): 111 s on one H200.", "HSE06-D3(BJ) single point in our DFT code, with a search for lower electronic states, 4 runs (190 to 219 atoms): 33 to 52 s each on one H100.", "ωB97M-V single point in our DFT code, with a search for lower electronic states, 4 runs (190 to 219 atoms): 108 to 138 s each on one H100.", "search for a molecule's low forms with the learned potential OrbMol-v2, 6 runs (2 to 29 atoms): 16 to 224 s each on 8 vCPUs (AMD EPYC, Intel Xeon).", "r²SCAN+rVV10 relaxation of a molecule in our DFT code, with the learned potential OrbMol-v2 choosing the steps, 6 runs (2 to 29 atoms): 12 to 104 s each on 16 vCPUs (AMD EPYC).", "r²SCAN+rVV10 single point of a molecule in our DFT code, with a search for lower electronic states, 3 runs (2 to 10 atoms): 32 to 57 s each on 8 vCPUs (AMD EPYC).", "rev-vdW-DF2 single point of a molecule in our DFT code, with a search for lower electronic states, 3 runs (2 to 10 atoms): 18 to 26 s each on 8 vCPUs (AMD EPYC).", "RPBE single point of a molecule in our DFT code, with a search for lower electronic states, 3 runs (2 to 10 atoms): 9 to 13 s each on 8 vCPUs (AMD EPYC).", "HSE06-D3(BJ) single point of a molecule in our DFT code, with a search for lower electronic states, 2 runs (2 to 10 atoms): 19 to 29 s each on 8 vCPUs (AMD EPYC).", "ωB97M-V single point of a molecule in our DFT code, with a search for lower electronic states, 2 runs (2 to 10 atoms): 66 to 83 s each on 8 vCPUs (AMD EPYC).", "r²SCAN+rVV10 single point of a molecule in our DFT code, with a search for lower electronic states, 3 runs (20 to 29 atoms): 36 to 203 s each on 16 vCPUs (AMD EPYC, Intel Xeon).", "rev-vdW-DF2 single point of a molecule in our DFT code, with a search for lower electronic states, 3 runs (20 to 29 atoms): 24 to 49 s each on 16 vCPUs (AMD EPYC).", "RPBE single point of a molecule in our DFT code, with a search for lower electronic states, 3 runs (20 to 29 atoms): 15 to 23 s each on 16 vCPUs (AMD EPYC).", "HSE06-D3(BJ) single point of a molecule in our DFT code, with a search for lower electronic states, 4 runs (5 to 29 atoms): 11 to 19 s each on one H200.", "ωB97M-V single point of a molecule in our DFT code, with a search for lower electronic states, 3 runs (20 to 29 atoms): 17 to 29 s each on one H200.", "ωB97M-V single point of a molecule in our DFT code, with a search for lower electronic states (5 atoms): 17 s on one H100.", "r²SCAN+rVV10 single point of the bulk crystal in our DFT code, with a search for lower electronic states (30 atoms): 32 s on 16 vCPUs (AMD EPYC).", "rev-vdW-DF2 single point of the bulk crystal in our DFT code, with a search for lower electronic states (30 atoms): 13 s on 16 vCPUs (AMD EPYC).", "RPBE single point of the bulk crystal in our DFT code, with a search for lower electronic states (30 atoms): 12 s on 16 vCPUs (AMD EPYC).", "HSE06-D3(BJ) single point of the bulk crystal in our DFT code, with a search for lower electronic states (30 atoms): 26 s on one H200.", "ωB97M-V single point of the bulk crystal in our DFT code, with a search for lower electronic states (30 atoms): 43 s on one H200."]}